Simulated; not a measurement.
{"formula": "Rb4ThMo4O16", "space_group": "C2/c", "property": "Bader charges", "method": {"name": "r²SCAN, with Bader's analysis of the density", "program": "our DFT code", "known_error": "In our tests on over 100 crystals, our DFT code's and VASP's mean charges of an element differed by 0.01 e in the median, and by about 0.3 e at most, in perchlorates, where our DFT code's match a calculation with all the electrons."}, "notes": ["Sites are numbered by element in the order of the structure's list, and are given only where an element's atoms differ by 0.05 e or more.", "A Bader charge is not an oxidation state: in a salt it's usually smaller, and in an alloy it also counts how the atoms share the space.", "Our own script averages the atoms' charges, and gives any maximum of the density on a bond between two like atoms of a non-metal or metalloid to those atoms.", "The values leave out spin–orbit coupling.", "The remaining notes are on the crystal's structure and ground state.", "In a wide-gap oxide of Ti, V, Nb, Ta, Mo or W, the gap in r²SCAN is typically 0 to 15% below the measured edge of absorption, by our tests."], "structure": {"cell": {"a": 26.921, "b": 6.39, "c": 11.408, "beta": 114.05}, "sites": [["Rb", "8f", 0.1106, 0.2483, 0.2058], ["Rb", "8f", 0.2253, 0.2523, 0.6494], ["Th", "4e", 0, 0.7475, 0.25], ["Mo", "8f", 0.0509, 0.2453, 0.474], ["Mo", "8f", 0.1637, 0.2176, 0.9182], ["O", "8f", 0.0027, 0.0535, 0.381], ["O", "8f", 0.0318, 0.362, 0.5919], ["O", "8f", 0.0554, 0.4408, 0.3678], ["O", "8f", 0.0911, 0.1583, 0.8393], ["O", "8f", 0.114, 0.1328, 0.5546], ["O", "8f", 0.1806, 0.4221, 0.8389], ["O", "8f", 0.1834, 0.2852, 0.0804], ["O", "8f", 0.1976, 0.01, 0.4051]], "relaxed_in": "r²SCAN", "starting_structure": "a measured one from the Crystallography Open Database"}, "values": {"mean_charges_e": {"Rb": 0.89, "Th": 2.92, "Mo": 2.71, "O": -1.08}, "charges_of_unlike_sites_e": {"O1": -1.12, "O2": -1.11, "O3": -1.1, "O4": -1.17, "O5": -0.98, "O6": -1.05, "O7": -1.07, "O8": -1.06}, "mean_basin_volumes_Å3": {"Rb": 26.5, "Th": 17.2, "Mo": 11.0, "O": 17.5}}, "ground_state": {"method": "r²SCAN", "program": "our DFT code", "energy_above_hull_meV_per_atom": 0, "magnetic_order": "none"}, "run_times": {"this_property": ["Our DFT code, r²SCAN single point with Bader charges (50 atoms, 48 k-points): 43 s on 16 vCPUs (AMD EPYC)."]}}